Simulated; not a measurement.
{"material": "amorphous Lu₀.₉Hf₀.₁O₀.₉₄N₀.₄ on 4H-SiC", "family": "amorphous insulators on GaN and silicon carbide", "design": {"channel": "4H-SiC", "host": "Lu", "guest": "Hf", "share": 0.1, "nitrogen": 0.3}, "what": "one cell of amorphous Lu₀.₉Hf₀.₁O₀.₉₄N₀.₄", "formula": "Hf4Lu39N17O41", "method": "Quenched from the melt with the learned potential PET-MAD, which also gave the vibrations, and relaxed with its cell in r²SCAN (our DFT code). The gap with vibrations is from one snapshot, so its difference from the gap at rest is noisy. A gap is at Γ. It passes over one filled level for every 20 anions, and up to as many empty ones that are spread over fewer than ten atoms. The optical permittivity is from r²SCAN in VASP.", "check_against_measurements": {"summary": "Barriers for holes were compared with 18 photoemission values from three groups, mostly of simple oxides on GaN. A change of insulator within one group's values was 0.63 eV off, against 1.03 eV for predicting no change, but among the metal oxides alone it was hardly better than predicting no change. Barriers for electrons failed the same check (1.6 eV off, no better than no change), and oxynitrides, the interface's own dipole and the other properties are unchecked.", "properties": {"barrier for holes": {"bar": "missed, with an error in a change of 0.63 eV, where 0.5 was allowed and predicting no change gives 1.03", "least_change_taken_as_resolved": "0.65 eV"}}, "failed": {"barrier for electrons": "an error in a change of 1.63 eV, against a bar of 0.50 and 1.60 for predicting no change"}}, "known_limit": "Against 12 measured cases on GaN and SiC, ten of this method's conduction edges were within about 0.8 eV, as often high as low. MgO's was about 3 eV too low, and that of an oxide of Al and Ti 1.5 eV too high. So a change in the barrier for electrons between insulators was no better than predicting none.", "caveats": ["By our own rule, a cell is partly crystallised if its cations' strongest Bragg peak is over half a perfect crystal's. Glassy ones have 0.15 to 0.4 of it, and some lie between.", "The hybrid's gaps of these glasses can miss those of real films by about 2 eV either way. Silica's is 9.9 eV against a measured 8.9 (Afanas'ev and Stesmans, 2000), and MgO's barriers on GaN are 2.3 eV for holes and 0.1 for electrons, against a measured 1.2 and 2.8 (Supardan and colleagues, 2019)."], "quench_ps": 13.8, "partly_crystallised": false, "density_g_cm3": 9.388, "optical_permittivity_zz": 4.439, "gap_ev": {"r2scan": 2.626, "hse06": 3.429, "dielectric_dependent_pbe0": 3.958, "dielectric_dependent_pbe0_with_vibrations": 3.902}, "cations": {"Hf": {"anions_around": 5.25, "median_bond_angstrom": 2.078}, "Lu": {"anions_around": 5.564, "median_bond_angstrom": 2.227}}, "largest_force_left_ev_angstrom": 0.035, "structure_from_learned_potential": {"lattice_angstrom": [[11.385, 0.0, 0.0], [0.0, 11.385, 0.0], [0.0, 0.0, 11.385]], "sites_fractional": [["O", 0.2614, 0.2862, 0.8496], ["Lu", 0.1641, 0.3402, 0.1656], ["Lu", 0.0463, 0.2313, 0.4119], ["O", 0.1347, 0.7185, 0.3603], ["Lu", 0.0336, 0.0539, 0.1357], ["N", 0.0282, 0.2367, 0.0641], ["O", 0.4343, 0.988, 0.9477], ["Lu", 0.1534, 0.6064, 0.9788], ["O", 0.1887, 0.7228, 0.1203], ["O", 0.7872, 0.5129, 0.8457], ["Lu", 0.0922, 0.2012, 0.8873], ["N", 0.6583, 0.528, 0.3321], ["O", 0.2211, 0.7795, 0.8948], ["O", 0.847, 0.0628, 0.1098], ["Lu", 0.1321, 0.9174, 0.3697], ["Lu", 0.1455, 0.6778, 0.7089], ["O", 0.2608, 0.5336, 0.8189], ["O", 0.4749, 0.0495, 0.1961], ["Lu", 0.3017, 0.8732, 0.0365], ["O", 0.0051, 0.3011, 0.7396], ["N", 0.5992, 0.579, 0.5991], ["Lu", 0.8255, 0.9908, 0.3988], ["N", 0.7175, 0.6987, 0.0861], ["Lu", 0.0428, 0.5486, 0.4303], ["N", 0.744, 0.2898, 0.6347], ["O", 0.7962, 0.841, 0.499], ["O", 0.725, 0.2109, 0.9539], ["O", 0.3641, 0.4638, 0.5809], ["O", 0.4673, 0.2467, 0.965], ["O", 0.6835, 0.9316, 0.2802], ["Lu", 0.2069, 0.3884, 0.6787], ["Lu", 0.303, 0.6902, 0.2714], ["Lu", 0.6613, 0.3903, 0.934], ["N", 0.4434, 0.7573, 0.3997], ["O", 0.4199, 0.0582, 0.4259], ["O", 0.1603, 1.0, 0.0048], ["O", 0.6679, 0.9625, 0.9918], ["Lu", 0.7688, 0.6455, 0.4723], ["O", 0.9392, 0.8417, 0.0289], ["Lu", 0.6798, 0.6349, 0.7559], ["Lu", 0.5025, 0.5802, 0.4382], ["O", 0.381, 0.5205, 0.3046], ["N", 0.1231, 0.4036, 0.3394], ["N", 0.5244, 0.7056, 0.8631], ["Lu", 0.3941, 0.8566, 0.5553], ["Hf", 0.3334, 0.1209, 0.5726], ["N", 0.5307, 0.325, 0.4271], ["Lu", 0.744, 0.3459, 0.4406], ["Lu", 0.5635, 0.1554, 0.3418], ["Lu", 0.542, 0.3806, 0.629], ["O", 0.046, 0.8428, 0.6904], ["Lu", 0.3092, 0.098, 0.2718], ["Lu", 0.8627, 0.6655, 0.9495], ["O", 0.4594, 0.2086, 0.671], ["Lu", 0.8557, 0.8516, 0.672], ["O", 0.9021, 0.6445, 0.3264], ["O", 0.2437, 0.457, 0.0476], ["Lu", 0.5047, 0.8765, 0.2703], ["Lu", 0.3107, 0.3746, 0.4098], ["O", 0.8697, 0.4768, 0.495], ["N", 0.2192, 0.2435, 0.5292], ["N", 0.1224, 0.1038, 0.2957], ["N", 0.0845, 0.5226, 0.6177], ["Lu", 0.7742, 0.8829, 0.127], ["Lu", 0.8348, 0.2549, 0.1382], ["O", 0.868, 0.2598, 0.3265], ["O", 0.8413, 0.6595, 0.6495], ["Hf", 0.5483, 0.6591, 0.0347], ["O", 0.3121, 0.7235, 0.643], ["Lu", 0.5677, 0.8895, 0.8413], ["Lu", 0.7897, 0.5603, 0.1973], ["Lu", 0.0946, 0.0154, 0.6485], ["Hf", 0.8816, 0.1763, 0.6773], ["Lu", 0.0617, 0.878, 0.8904], ["Lu", 0.5285, 0.4072, 0.2276], ["N", 0.4931, 0.968, 0.6799], ["O", 0.7714, 0.4184, 0.0855], ["N", 0.9554, 0.0906, 0.5374], ["Lu", 0.9079, 0.4728, 0.6808], ["Lu", 0.3871, 0.1306, 0.8343], ["O", 0.9627, 0.9065, 0.2725], ["N", 0.5137, 0.4852, 0.0502], ["Lu", 0.6177, 0.1038, 0.6274], ["N", 0.5079, 0.4399, 0.8082], ["N", 0.9823, 0.0569, 0.8129], ["O", 0.2321, 0.962, 0.5249], ["O", 0.0215, 0.671, 0.8547], ["Hf", 0.3829, 0.4056, 0.9353], ["Lu", 0.0162, 0.7341, 0.2012], ["O", 0.6925, 0.1075, 0.4588], ["O", 0.4396, 0.7633, 0.1319], ["O", 0.3391, 0.2795, 0.2385], ["Lu", 0.4175, 0.6005, 0.7332], ["O", 0.7557, 0.8032, 0.8198], ["O", 0.243, 0.083, 0.731], ["Lu", 0.8143, 0.0555, 0.9173], ["Lu", 0.569, 0.1185, 0.0525], ["O", 0.7587, 0.0417, 0.73], ["O", 0.6305, 0.241, 0.1893], ["O", 0.2793, 0.9057, 0.2492], ["O", 0.9737, 0.5949, 0.0838]]}, "structure_after_r2scan": {"lattice_angstrom": [[11.392, 0.103, -0.02], [0.103, 11.367, -0.214], [-0.02, -0.214, 11.523]], "sites_fractional": [["O", 0.2528, 0.2939, 0.8397], ["Lu", 0.1081, 0.3925, 0.1505], ["Lu", 0.0468, 0.2417, 0.4106], ["O", 0.1419, 0.726, 0.362], ["Lu", 0.0326, 0.073, 0.1395], ["N", 0.0187, 0.2464, 0.0573], ["O", 0.4167, 0.9902, 0.9504], ["Lu", 0.1705, 0.6019, 0.9783], ["O", 0.2051, 0.7183, 0.1244], ["O", 0.7853, 0.5023, 0.8389], ["Lu", 0.0774, 0.2138, 0.874], ["N", 0.6615, 0.5378, 0.3429], ["O", 0.2034, 0.7767, 0.9002], ["O", 0.8534, 0.0517, 0.0845], ["Lu", 0.1352, 0.9315, 0.3658], ["Lu", 0.1547, 0.6788, 0.7245], ["O", 0.2777, 0.5365, 0.8254], ["O", 0.4878, 0.0452, 0.2011], ["Lu", 0.3007, 0.8694, 0.0471], ["O", 0.9789, 0.3036, 0.7381], ["N", 0.607, 0.5957, 0.6136], ["Lu", 0.8227, 0.9682, 0.3887], ["N", 0.7242, 0.6803, 0.0652], ["Lu", 0.0484, 0.5576, 0.4342], ["N", 0.7253, 0.2663, 0.6011], ["O", 0.8008, 0.8373, 0.5042], ["O", 0.7136, 0.216, 0.9554], ["O", 0.3749, 0.4686, 0.5771], ["O", 0.4488, 0.2379, 0.9623], ["O", 0.7148, 0.8739, 0.261], ["Lu", 0.2279, 0.3986, 0.6739], ["Lu", 0.3174, 0.7068, 0.2795], ["Lu", 0.658, 0.3971, 0.9304], ["N", 0.4515, 0.7679, 0.4117], ["O", 0.4001, 0.0829, 0.4181], ["O", 0.1524, 0.9903, 0.0241], ["O", 0.6551, 0.9683, 0.9909], ["Lu", 0.7705, 0.6478, 0.49], ["O", 0.95, 0.7876, 0.0294], ["Lu", 0.6964, 0.6518, 0.7713], ["Lu", 0.5039, 0.5807, 0.4542], ["O", 0.3799, 0.5309, 0.3116], ["N", 0.1211, 0.4091, 0.3395], ["N", 0.525, 0.7056, 0.8724], ["Lu", 0.3856, 0.855, 0.5683], ["Hf", 0.3122, 0.128, 0.5646], ["N", 0.544, 0.3504, 0.4276], ["Lu", 0.748, 0.3643, 0.4324], ["Lu", 0.5486, 0.1799, 0.3404], ["Lu", 0.5488, 0.3679, 0.6251], ["O", 0.0423, 0.8347, 0.713], ["Lu", 0.3098, 0.1042, 0.2543], ["Lu", 0.8853, 0.5894, 0.977], ["O", 0.4485, 0.2067, 0.6538], ["Lu", 0.8539, 0.8644, 0.6768], ["O", 0.9064, 0.6443, 0.3253], ["O", 0.2498, 0.4493, 0.051], ["Lu", 0.5335, 0.8893, 0.2956], ["Lu", 0.3073, 0.3818, 0.4028], ["O", 0.8781, 0.4838, 0.5065], ["N", 0.2123, 0.2619, 0.5274], ["N", 0.1264, 0.1132, 0.2993], ["N", 0.1027, 0.5291, 0.6146], ["Lu", 0.7806, 0.8674, 0.0947], ["Lu", 0.8232, 0.256, 0.1274], ["O", 0.8648, 0.2652, 0.3158], ["O", 0.8491, 0.6713, 0.6638], ["Hf", 0.5499, 0.6612, 0.0391], ["O", 0.3189, 0.7219, 0.6579], ["Lu", 0.5511, 0.8901, 0.8476], ["Lu", 0.7788, 0.5698, 0.2115], ["Lu", 0.0856, 0.0037, 0.6549], ["Hf", 0.8684, 0.1775, 0.661], ["Lu", 0.0495, 0.884, 0.9076], ["Lu", 0.518, 0.4163, 0.2276], ["N", 0.4792, 0.9746, 0.692], ["O", 0.8002, 0.4337, 0.0769], ["N", 0.953, 0.0798, 0.5322], ["Lu", 0.9337, 0.492, 0.6944], ["Lu", 0.3807, 0.123, 0.8221], ["O", 0.9726, 0.909, 0.2658], ["N", 0.5193, 0.4861, 0.0497], ["Lu", 0.6051, 0.0868, 0.6053], ["N", 0.5089, 0.4256, 0.807], ["N", 0.9723, 0.0552, 0.8141], ["O", 0.2264, 0.9608, 0.5297], ["O", 0.0248, 0.5927, 0.851], ["Hf", 0.3802, 0.3996, 0.9303], ["Lu", 0.0292, 0.7285, 0.2058], ["O", 0.6462, 0.0427, 0.4266], ["O", 0.4549, 0.7733, 0.1459], ["O", 0.3817, 0.2767, 0.2567], ["Lu", 0.4351, 0.597, 0.7368], ["O", 0.741, 0.8379, 0.8145], ["O", 0.2245, 0.095, 0.7277], ["Lu", 0.7945, 0.0571, 0.9006], ["Lu", 0.5573, 0.1223, 0.0542], ["O", 0.7522, 0.0494, 0.711], ["O", 0.6307, 0.2497, 0.1863], ["O", 0.2775, 0.9125, 0.2458], ["O", 0.021, 0.5559, 0.1029]]}, "run_times": ["r²SCAN and HSE06 on the channel's crystal in our DFT code (8 atoms): 8 s on 16 vCPUs (Intel Xeon).", "melt, quench and vibrations of the glass with PET-MAD, 6 runs (101 atoms): 1,568 to 1,692 s each on 4 vCPUs (AMD EPYC).", "r²SCAN relaxation of the glass in our DFT code, 6 runs (101 atoms): 495 to 1,159 s each on 16 vCPUs (AMD EPYC, Intel Xeon).", "levels of the glass in our DFT code, once with HSE06 and twice with dielectric-dependent PBE0, 6 runs (101 atoms): 667 to 1,086 s each on 16 vCPUs (AMD EPYC, Intel Xeon).", "melt and quench of the insulator on the channel with PET-MAD, 10 runs (277 atoms): 819 to 1,585 s each on 16 vCPUs (AMD EPYC, Intel Xeon).", "r²SCAN relaxation of the stack in our DFT code, 10 runs (373 atoms): 244 to 989 s each on 16 vCPUs (AMD EPYC, Intel Xeon)."]}